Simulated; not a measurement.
{"material": "amorphous Sn₆₄Ga₃₆ oxide", "family": "amorphous oxide semiconductors", "design": {"base": "Sn", "second": "Ga", "second_percent": 36, "third": null, "third_percent": 0, "fourth": null, "fourth_percent": 0}, "nominal_atomic_percent": {"Ga": 12.77, "O": 64.54, "Sn": 22.7}, "method": "One cell of this glass, which learned potentials quenched from the melt and DFT then relaxed. One cell's values scatter about the glass's. Springs kept the hot anions from pairing. So fast a quench leaves more disorder than a real glass has, and the composition may really crystallise or unmix. VASP then calculated the cells in r²SCAN+rVV10 at one k-point, without spin. A cell counts as relaxed if no force is over 0.15 eV/Å. A learned potential proposes how the ions follow a strain or a field, and directions in which it slides are pinned. That can leave one cell's modulus a fifth too high. The moduli are Voigt's averages, an upper bound. Neighbours are counted within 1.32 times the cation's usual distance to its three nearest anions, and their means are over the cations. The mean bond length averages each kind of bond's median. The formation energy is from the elements' crystals and molecules, whose runs had their own cutoff and k-meshes, with no correction. The electrons' responses are plain r²SCAN's. ε∞ is from our DFT code, by perturbation theory on a 3×3×3 mesh, with the cells as VASP had relaxed them. The ions' part of κ is VASP's, with Born charges from a finite field at one k-point. The spectrum is VASP's, of independent electrons on a 3×3×3 mesh, with the empty bands raised by HSE06's shift. Tauc's line is fitted where α is 30,000 to 200,000 per cm, and no gap is given where it ends well below the cells' lowest transitions. The index is at 633 nm, from our DFT code's ε∞, with that spectrum's dispersion.", "check_against_measurements": {"summary": "Against measurements on dense films and bulk glasses of oxides and oxynitrides, this method's mean error, and its root-mean-square error in a change, were: density 1% low and 5% (45 cases); Young's modulus 18% low and 21% (29 cases); index 1% high and 3% (34 cases); dielectric constant κ 3% low and 37% (76 cases); Tauc gap 13% low and 23% (31 cases, and 1 with no value). Over amorphous materials of all sorts, they were 1% high and 2% for 50 bond lengths, and 1% high and 13% for 53 coordination numbers. No formation energy or thermal conductivity was compared. Those cases had ε∞ from VASP's finite field at one k-point, so the index and κ with our DFT code's ε∞ haven't been compared with measurements.", "properties": {"density": {"bar": "met", "least_change_taken_as_resolved": "12%"}, "Young's modulus": {"bar": "missed, with an error in a change of 21% (23% among films), against a bar of 11% and 64% for predicting no change", "least_change_taken_as_resolved": "26%"}, "refractive index": {"bar": "missed, with an error in a change of 4.1% among films, against a bar of 3.5% and 19% for predicting no change", "least_change_taken_as_resolved": "7%"}, "dielectric constant κ": {"bar": "missed, with an error in a change of 37% (45% among films), against a bar of 15% and 90% for predicting no change", "least_change_taken_as_resolved": "57%"}, "mean bond length": {"bar": "missed, with an error in a change of 2.7% among films, against a bar of 2% and 22% for predicting no change", "least_change_taken_as_resolved": "4%"}, "mean coordination number": {"bar": "missed, with an error in a change of 13% (15% among films), against a bar of 10% and 69% for predicting no change", "least_change_taken_as_resolved": "17%"}}}, "atoms_in_the_cell": {"Ga": 12, "O": 62, "Sn": 22}, "density_g_per_cm3": 6.128, "youngs_modulus_gpa": 129.744, "mean_coordination": 5.471, "mean_bond_length_angstrom": 2.017, "formation_energy_ev_per_atom": -1.817, "static_dielectric_constant": 13.279, "refractive_index": 2.058, "bulk_modulus_gpa": 107.785, "shear_modulus_gpa": 49.925, "electronic_dielectric_constant": 4.058, "hse06_gap_between_levels_at_gamma_ev": 2.56, "failures": [], "structure_from_the_learned_potential": {"cubic_cell_side_angstrom": 10.649, "positions_angstrom": {"Ga": [[0.09, 9.893, 9.588], [4.321, 1.067, 7.444], [0.771, 3.663, 6.301], [7.223, 10.17, 2.708], [3.981, 9.824, 2.501], [8.425, 2.575, 2.007], [8.752, 4.595, 4.04], [2.559, 5.244, 3.959], [3.367, 6.877, 1.022], [9.914, 1.722, 4.643], [0.146, 0.8, 7.171], [4.975, 8.527, 7.331]], "O": [[10.355, 6.802, 2.379], [4.388, 5.163, 4.372], [10.249, 4.682, 10.424], [2.092, 4.23, 2.373], [9.953, 8.254, 9.88], [6.85, 2.039, 6.179], [1.185, 7.405, 7.966], [6.45, 7.763, 5.116], [3.598, 8.874, 8.633], [3.727, 7.895, 6.161], [8.953, 6.063, 5.218], [1.458, 10.134, 0.14], [8.762, 3.759, 8.558], [3.768, 6.154, 9.991], [4.264, 2.145, 5.633], [9.645, 4.143, 2.463], [7.263, 0.963, 1.565], [9.269, 0.873, 6.15], [7.219, 3.888, 1.14], [0.771, 2.458, 7.726], [9.923, 3.495, 5.171], [2.6, 6.809, 2.776], [9.583, 10.322, 0.682], [9.041, 2.395, 0.21], [4.395, 3.663, 0.675], [1.935, 1.447, 2.951], [4.78, 2.846, 2.999], [8.066, 8.493, 2.567], [4.544, 0.41, 3.853], [2.314, 3.879, 5.344], [0.934, 10.017, 7.956], [6.326, 7.435, 7.925], [1.071, 6.177, 4.719], [2.095, 3.953, 9.623], [2.564, 9.524, 3.742], [3.543, 5.209, 7.699], [7.519, 2.995, 3.666], [5.144, 6.341, 1.86], [0.922, 1.24, 5.401], [6.368, 4.679, 6.412], [3.638, 8.706, 0.963], [8.827, 6.684, 7.671], [9.917, 0.868, 9.047], [5.569, 10.297, 7.052], [5.678, 9.115, 2.59], [8.077, 6.727, 0.008], [8.468, 9.329, 7.495], [3.818, 0.612, 1.215], [0.608, 8.505, 5.613], [9.693, 1.339, 2.893], [0.185, 9.275, 2.532], [7.236, 0.198, 4.435], [2.993, 0.057, 6.519], [1.493, 6.49, 0.313], [6.346, 4.543, 9.272], [7.164, 1.316, 8.605], [1.157, 2.142, 0.632], [0.54, 5.082, 7.435], [7.263, 9.481, 10.196], [7.139, 5.519, 3.377], [3.709, 1.086, 9.154], [4.857, 2.963, 7.876]], "Sn": [[6.392, 7.363, 3.173], [2.225, 8.853, 6.984], [6.971, 3.211, 7.814], [4.289, 4.267, 9.417], [8.16, 4.755, 10.25], [8.02, 8.067, 9.006], [5.7, 4.46, 2.316], [2.753, 0.782, 4.693], [5.947, 1.795, 4.351], [7.483, 0.159, 6.699], [8.069, 0.666, 10.284], [1.878, 5.858, 8.999], [10.539, 6.693, 6.431], [7.27, 6.475, 6.344], [3.388, 10.131, 10.198], [0.501, 5.163, 1.527], [3.06, 2.488, 1.605], [4.229, 4.189, 6.132], [9.508, 8.218, 1.219], [0.114, 2.833, 9.613], [1.204, 7.975, 3.675], [0.518, 0.493, 1.748]]}}, "structure_relaxed_by_dft": {"cubic_cell_side_angstrom": 10.636, "positions_angstrom": {"Ga": [[0.075, 9.876, 9.576], [4.317, 1.068, 7.428], [0.778, 3.65, 6.29], [7.234, 10.156, 2.699], [3.977, 9.819, 2.492], [8.414, 2.585, 2.005], [8.747, 4.603, 4.044], [2.564, 5.243, 3.949], [3.374, 6.871, 1.02], [9.879, 1.731, 4.637], [0.152, 0.802, 7.164], [4.968, 8.498, 7.277]], "O": [[10.35, 6.783, 2.379], [4.412, 5.152, 4.353], [10.233, 4.682, 10.407], [2.105, 4.225, 2.358], [9.928, 8.23, 9.871], [6.844, 2.028, 6.164], [1.189, 7.402, 7.964], [6.43, 7.755, 5.14], [3.6, 8.863, 8.604], [3.697, 7.871, 6.116], [8.949, 6.086, 5.215], [1.455, 10.12, 0.138], [8.762, 3.753, 8.528], [3.796, 6.158, 9.974], [4.258, 2.141, 5.626], [9.651, 4.129, 2.471], [7.239, 0.975, 1.563], [9.258, 0.857, 6.144], [7.205, 3.909, 1.158], [0.801, 2.454, 7.731], [9.888, 3.504, 5.19], [2.603, 6.812, 2.778], [9.552, 10.309, 0.686], [9.01, 2.41, 0.197], [4.407, 3.658, 0.671], [1.937, 1.444, 2.933], [4.773, 2.836, 2.994], [8.069, 8.466, 2.587], [4.541, 0.405, 3.856], [2.325, 3.878, 5.331], [0.932, 10.001, 7.949], [6.304, 7.405, 7.925], [1.075, 6.173, 4.731], [2.116, 3.95, 9.629], [2.552, 9.52, 3.735], [3.546, 5.216, 7.678], [7.519, 2.988, 3.678], [5.136, 6.343, 1.869], [0.923, 1.284, 5.392], [6.37, 4.668, 6.399], [3.64, 8.701, 0.954], [8.818, 6.659, 7.691], [9.889, 0.87, 9.03], [5.56, 10.277, 7.023], [5.677, 9.106, 2.592], [8.049, 6.711, 0.023], [8.446, 9.302, 7.503], [3.826, 0.623, 1.197], [0.583, 8.507, 5.609], [9.675, 1.33, 2.885], [0.183, 9.258, 2.529], [7.231, 0.182, 4.437], [2.978, 0.055, 6.501], [1.502, 6.479, 0.308], [6.347, 4.537, 9.253], [7.138, 1.308, 8.593], [1.14, 2.138, 0.62], [0.547, 5.073, 7.437], [7.234, 9.469, 10.195], [7.138, 5.522, 3.385], [3.681, 1.089, 9.136], [4.854, 2.957, 7.875]], "Sn": [[6.378, 7.36, 3.191], [2.217, 8.844, 6.97], [6.967, 3.198, 7.796], [4.292, 4.269, 9.405], [8.148, 4.742, 10.234], [7.985, 8.044, 9.015], [5.682, 4.465, 2.336], [2.747, 0.791, 4.681], [5.944, 1.787, 4.337], [7.475, 0.138, 6.67], [8.043, 0.668, 10.27], [1.895, 5.851, 8.983], [10.528, 6.688, 6.441], [7.27, 6.459, 6.353], [3.383, 10.113, 10.175], [0.509, 5.151, 1.517], [3.054, 2.489, 1.576], [4.23, 4.183, 6.121], [9.498, 8.196, 1.224], [0.099, 2.83, 9.594], [1.203, 7.969, 3.683], [0.515, 0.487, 1.746]]}}, "run_times": ["melt and quench on the learned potential PET-MAD-S 1.6, 2 runs (96 to 104 atoms): 2,945 to 3,373 s each on 16 vCPUs (AMD EPYC).", "r²SCAN response to a field in our DFT code, 4 runs (96 to 104 atoms): 26 to 40 s each on one H100."]}